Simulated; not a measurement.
{"series": "surface segregation, as the dopant changes (crystal: Si; face: (001)-2×1 in a cell of four dimers; cover: none)", "what_changes": "the dopant", "about": "These values are gathered from the members' own records, and the series may have further members that aren't given here. A pair of members is compared in the methods that have both. The methods disagree on it if two put it in opposite orders, each by more than any stated margin, and it's otherwise too close to tell if one is within that margin. Signs are counted likewise. A percentage is null where the mean size is within the margin. Agreement between methods doesn't show that they're right.", "quantities": [{"quantity": "the segregation energy from a deep layer to the lowest site in the outermost layer of the atoms that it replaces, with any cover left in place, in eV", "methods_and_checks": ["Plane-wave PAW DFT on slabs in VASP 6.6.1, with no zero-point terms. The structures were relaxed with r²SCAN+rVV10, and any other method is a single point on those. This sort of step missed our check against measurements. Against 6 measured segregation enthalpies on Si(001) and Ge(001), r²SCAN+rVV10 was off by 0.29 eV on average (53% of their mean size), and too low in 4. On the same structures the error was 0.30 eV (53%) in HSE06-D3(BJ), 0.26 eV (47%) in rev-vdW-DF2, 0.28 eV (51%) in RPBE. Of 9 differences over 0.3 eV between those cases, r²SCAN+rVV10 had the right sign in 8, and was off by 0.39 eV (72%) on average. The references are all one laboratory's, from growth that may not have reached equilibrium, and no compound was checked. These checks, and any counts of repeated searches, are from calculations in our DFT code, another code. On our DFT code's structures for 81 cases, VASP's barriers and energies differed from that code's by a mean 0.016 eV in r²SCAN+rVV10 (1.4% of their mean size), by 0.009 eV or less in HSE06-D3(BJ) and RPBE (under 1%), and by 0.031 eV in rev-vdW-DF2 (3%). In the 38 quickest of 64 cases that were repeated whole, r²SCAN+rVV10's values differed by a median 0.013 eV (1%). But three of those searches ended with another path or site, and had values up to fourfold, or 1.5 eV, apart. RPBE has no dispersion term, so can put a state that dispersion binds, as it does a large adsorbed molecule, far too high. The methods' agreement is therefore also counted without it. "], "members": [{"member": "As", "note": "Its own record lists a doubt.", "r²SCAN+rVV10": -1.51, "rev-vdW-DF2": -1.32, "RPBE": -1.36}, {"member": "C", "r²SCAN+rVV10": -0.82, "HSE06-D3(BJ)": -0.76, "rev-vdW-DF2": -0.65, "RPBE": -0.72}, {"member": "Ge", "r²SCAN+rVV10": -0.34, "HSE06-D3(BJ)": -0.33, "rev-vdW-DF2": -0.42, "RPBE": -0.43}, {"member": "P", "note": "Its own record lists a doubt.", "r²SCAN+rVV10": -1.3, "rev-vdW-DF2": -1.06, "RPBE": -1.12}], "agreement": {"margin": 0.03, "all methods but RPBE": {"on_each_member's_sign": {"agree": 4, "disagree": 0}, "on_each_pair's_order": {"agree": 6, "disagree": 0}}, "all methods": {"on_each_member's_sign": {"agree": 4, "disagree": 0}, "on_each_pair's_order": {"agree": 6, "disagree": 0}}, "rev-vdW-DF2 against r²SCAN+rVV10": {"on_each_member's_sign": {"agree": 4, "disagree": 0}, "on_each_pair's_order": {"agree": 6, "disagree": 0}, "mean_difference": 0.13, "mean_absolute_difference_as_percent_of_the_mean_size": 17.1, "mean_absolute_difference_in_changes_between_members_as_percent_of_their_mean_size": 24.6}, "HSE06-D3(BJ) against r²SCAN+rVV10": {"on_each_member's_sign": {"agree": 2, "disagree": 0}, "on_each_pair's_order": {"agree": 1, "disagree": 0}, "mean_difference": 0.035, "mean_absolute_difference_as_percent_of_the_mean_size": 6.0, "mean_absolute_difference_in_changes_between_members_as_percent_of_their_mean_size": 10.4}, "RPBE against r²SCAN+rVV10": {"on_each_member's_sign": {"agree": 4, "disagree": 0}, "on_each_pair's_order": {"agree": 6, "disagree": 0}, "mean_difference": 0.085, "mean_absolute_difference_as_percent_of_the_mean_size": 13.1, "mean_absolute_difference_in_changes_between_members_as_percent_of_their_mean_size": 21.6}}}, {"quantity": "the segregation energy from a deep layer to the lowest site in the second outermost layer of the atoms that it replaces, with any cover left in place, in eV", "methods_and_checks": ["Plane-wave PAW DFT on slabs in VASP 6.6.1, with no zero-point terms. The structures were relaxed with r²SCAN+rVV10, and any other method is a single point on those. This sort of step missed our check against measurements. Against 6 measured segregation enthalpies on Si(001) and Ge(001), r²SCAN+rVV10 was off by 0.29 eV on average (53% of their mean size), and too low in 4. On the same structures the error was 0.30 eV (53%) in HSE06-D3(BJ), 0.26 eV (47%) in rev-vdW-DF2, 0.28 eV (51%) in RPBE. Of 9 differences over 0.3 eV between those cases, r²SCAN+rVV10 had the right sign in 8, and was off by 0.39 eV (72%) on average. The references are all one laboratory's, from growth that may not have reached equilibrium, and no compound was checked. These checks, and any counts of repeated searches, are from calculations in our DFT code, another code. On our DFT code's structures for 81 cases, VASP's barriers and energies differed from that code's by a mean 0.016 eV in r²SCAN+rVV10 (1.4% of their mean size), by 0.009 eV or less in HSE06-D3(BJ) and RPBE (under 1%), and by 0.031 eV in rev-vdW-DF2 (3%). In the 38 quickest of 64 cases that were repeated whole, r²SCAN+rVV10's values differed by a median 0.013 eV (1%). But three of those searches ended with another path or site, and had values up to fourfold, or 1.5 eV, apart. RPBE has no dispersion term, so can put a state that dispersion binds, as it does a large adsorbed molecule, far too high. The methods' agreement is therefore also counted without it. "], "members": [{"member": "As", "note": "Its own record lists a doubt.", "r²SCAN+rVV10": -0.5, "rev-vdW-DF2": -0.45, "RPBE": -0.46}, {"member": "C", "r²SCAN+rVV10": -0.24, "HSE06-D3(BJ)": -0.12, "rev-vdW-DF2": -0.19, "RPBE": -0.24}, {"member": "Ge", "r²SCAN+rVV10": -0.02, "HSE06-D3(BJ)": -0.02, "rev-vdW-DF2": -0.05, "RPBE": -0.04}, {"member": "P", "note": "Its own record lists a doubt.", "rev-vdW-DF2": -0.44, "RPBE": -0.47}]}]}